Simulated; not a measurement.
{"formula": "K4P3", "space_group": "Cmcm", "property": "orbital make-up of the electronic states", "method": {"name": "r²SCAN+rVV10, with Löwdin's projections of the states", "program": "our DFT code", "known_error": "In our tests on 61 crystals, our DFT code and VASP agreed within 0.05 eV on a centre and 1 point on a share nine times in ten, but another choice of orbitals often changes a share by 10 to 60% of itself, and typically moves a centre by 0.1 eV, or by 0.3 for an early metal's d and 0.7 for a metal's p."}, "notes": ["Our DFT code projects the states on free atoms' orbitals, made orthogonal by Löwdin's method, and our own script averages over energy, so counts and shares are approximate.", "A shell's centre is the mean energy of the middle 80% of its filled states, over all its element's atoms, and its marks are the means around their 10% and 90% points. Its count includes its share of the bonds, so a formally empty shell has one too.", "Energies are from the Fermi level, and states are counted down to −17 eV. A shell may have gaps between its marks, so its centre is a mean and needn't be a level. Weight in a distant band can pull a mark far out, and the centre too.", "Densities of states are of both spins, and are converged to about 5%, except beside narrow peaks and in dips. Those at the Fermi level are averaged over about 0.1 eV, so beside a steep edge they take in its tail.", "The empty d shell of K isn't projected on, though those of Ca, Sr and Ba are. So the other atoms' figures take in part of that weight, and can read up to about a fifth higher than they would beside one of those three.", "The rest of the states lies in shells that aren't named, such as most elements' outer s, or in no orbital, as between the atoms. Most metals' empty p shells aren't projected on, so their neighbours' counts and shares take in part of that weight."], "values": {"filled_shells": {"K 3p": {"electrons_per_atom": 6.0, "centre_eV": -15.15, "lower_mark_eV": -15.7, "upper_mark_eV": -14.8}, "P 3p": {"electrons_per_atom": 4.1, "centre_eV": -2.5, "lower_mark_eV": -6.3, "upper_mark_eV": -0.8}}, "states_at_the_fermi_level_per_eV_per_atom": 0.29, "mean_states_per_eV_per_atom_in_ranges_from_the_fermi_level": {"−1.5 to 0 eV": 0.51, "−0.3 to 0 eV": 0.31, "0 to 0.3 eV": 0.28, "0 to 1.5 eV": 0.11}, "shares_at_the_fermi_level_percent": {"P 3p": 84, "the rest": 16}, "states_at_the_fermi_level_per_eV_per_atom_of_its_element": {"P 3p": 0.57}}, "structure": {"cell": {"a": 4.96, "b": 11.22, "c": 14.744}, "sites": [["K", "4a", 0, 0, 0], ["K", "4c", 0, 0.0191, 0.25], ["K", "8f", 0, 0.3077, 0.1102], ["P", "4c", 0, 0.7151, 0.25], ["P", "8f", 0, 0.385, 0.6234]], "relaxed_in": "r²SCAN+rVV10", "starting_structure": "a measured one from the Crystallography Open Database"}, "ground_state": {"method": "r²SCAN+rVV10", "program": "our DFT code", "energy_above_hull_meV_per_atom": 6, "magnetic_order": "none"}, "notes_on_the_results": {"notes": ["Within 1.5 eV of the Fermi level the density of states, per eV and atom and averaged over about 0.1 eV, is highest (1.38) at −1.20 eV. It stays above half of that from −1.38 to −0.93 eV. Unaveraged, it is under 0.002, as in a gap or a very light band, from about +0.58 to +1.23 eV."]}, "run_times": {"this_property": ["Our DFT code, r²SCAN+rVV10 single point with density of states (14 atoms, 192 k-points, 1,125-point k-mesh for the density of states): 2.1 min on 16 vCPUs (Intel Xeon)."]}}